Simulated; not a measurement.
{"formula": "BaCuScSe3", "space_group": "Cmcm", "property": "infrared spectrum", "method": {"name": "r²SCAN, from the harmonic vibrations at Γ and the Born charges", "program": "dft", "known_error": "In our tests of r²SCAN on 200 measured infrared and Raman lines of 41 crystals, half of the frequencies were within 1.6% and nine in ten within 7%, soft ones worst, but no intensity was compared with a measurement."}, "notes": ["By symmetry, the optical modes are 5Ag + 4B1g + B2g + 5B3g, seen in Raman spectra alone; 6B1u + 6B2u + 4B3u, seen in infrared spectra alone; and 2Au, seen in neither.", "Only a few kinds of bond are examined in naming a mode's motion, so it may also stretch others.", "The lines are at their harmonic, transverse frequencies. Stability away from Γ wasn't calculated. Intensities are areas, averaged over directions and for a mole of the formula as it's written. A relative one has the largest as 100, and is null where symmetry forbids the line. Brackets give the direction of the field that is absorbed. Only the main shares of the kinetic energy are given.", "The remaining notes are on the crystal's structure and ground state.", "r²SCAN puts Cu's and Ag's filled d levels too high, so such a compound's gap is typically 0.6 to 1.1 eV too narrow, and can close."], "structure": {"cell": {"a": 4.061, "b": 13.928, "c": 10.247}, "sites": [["Ba", "4c", 0, 0.2525, 0.25], ["Cu", "4c", 0, 0.5329, 0.25], ["Sc", "4a", 0, 0, 0], ["Se", "4c", 0, 0.9345, 0.25], ["Se", "8f", 0, 0.3709, 0.5532]], "relaxed_in": "r²SCAN", "starting_structure": "a calculated one, made by putting other elements into a structure from the Materials Project or the Crystallography Open Database and relaxing it with the learned potential PET-OMat"}, "values": {"infrared_active_lines": 16, "strongest_line_cm-1": 146, "its_intensity_km_per_mol": 711, "total_intensity_km_per_mol": 2052, "highest_polar_longitudinal_frequency_cm-1": 263, "lines": [{"frequency_cm-1": 55, "symmetry": "B1g", "relative_intensity": null, "raman_active": true, "kinetic_energy": "Ba 41%, Cu 33%, Se 25%"}, {"frequency_cm-1": 59, "symmetry": "B1u (∥ c)", "relative_intensity": 2, "raman_active": false, "kinetic_energy": "Se 42%, Ba 39%"}, {"frequency_cm-1": 63, "symmetry": "Ag", "relative_intensity": null, "raman_active": true, "kinetic_energy": "Ba 46%, Se 29%, Cu 25%"}, {"frequency_cm-1": 69, "symmetry": "B3u (∥ a)", "relative_intensity": 0, "raman_active": false, "kinetic_energy": "Cu 51%, Se 36%"}, {"frequency_cm-1": 70, "symmetry": "Au", "relative_intensity": null, "raman_active": false, "kinetic_energy": "Se 71%, Sc 29%"}, {"frequency_cm-1": 79, "symmetry": "B3g", "relative_intensity": null, "raman_active": true, "kinetic_energy": "Ba 94%"}, {"frequency_cm-1": 81, "symmetry": "B1g", "relative_intensity": null, "raman_active": true, "kinetic_energy": "Ba 46%, Cu 37%, Se 17%"}, {"frequency_cm-1": 85, "symmetry": "B3g", "relative_intensity": null, "raman_active": true, "kinetic_energy": "Cu 57%, Se 43%"}, {"frequency_cm-1": 91, "symmetry": "B3u (∥ a)", "relative_intensity": 1, "raman_active": false, "kinetic_energy": "Ba 69%"}, {"frequency_cm-1": 93, "symmetry": "B1u (∥ c)", "relative_intensity": 0, "raman_active": false, "kinetic_energy": "Se 56%, Sc 17%"}, {"frequency_cm-1": 95, "symmetry": "Ag", "relative_intensity": null, "raman_active": true, "kinetic_energy": "Ba 50%, Cu 25%, Se 25%"}, {"frequency_cm-1": 101, "symmetry": "B2u (∥ b)", "relative_intensity": 18, "raman_active": false, "kinetic_energy": "Ba 51%, Cu 27%, Se 21%"}, {"frequency_cm-1": 103, "symmetry": "B1u (∥ c)", "relative_intensity": 14, "raman_active": false, "kinetic_energy": "Se 44%, Cu 24%, Ba 17%"}, {"frequency_cm-1": 109, "symmetry": "B2u (∥ b)", "relative_intensity": 10, "raman_active": false, "kinetic_energy": "Se 58%, Cu 18%, Ba 17%"}, {"frequency_cm-1": 119, "symmetry": "B2g", "relative_intensity": null, "raman_active": true, "kinetic_energy": "Se 100%"}, {"frequency_cm-1": 124, "symmetry": "B1g", "relative_intensity": null, "raman_active": true, "kinetic_energy": "Se 88%"}, {"frequency_cm-1": 141, "symmetry": "B3g", "relative_intensity": null, "raman_active": true, "kinetic_energy": "Se 95%"}, {"frequency_cm-1": 145, "symmetry": "Au", "relative_intensity": null, "raman_active": false, "kinetic_energy": "Sc 71%, Se 29%"}, {"frequency_cm-1": 146, "symmetry": "B3u (∥ a)", "relative_intensity": 100, "raman_active": false, "kinetic_energy": "Sc 64%, Se 35%"}, {"frequency_cm-1": 161, "symmetry": "Ag", "relative_intensity": null, "raman_active": true, "kinetic_energy": "Se 96%"}, {"frequency_cm-1": 162, "symmetry": "B2u (∥ b)", "relative_intensity": 0, "raman_active": false, "kinetic_energy": "Se 49%, Cu 33%, Sc 17%", "motion": "stretches Cu–Se"}, {"frequency_cm-1": 171, "symmetry": "Ag", "relative_intensity": null, "raman_active": true, "kinetic_energy": "Se 58%, Cu 42%", "motion": "stretches Cu–Se"}, {"frequency_cm-1": 175, "symmetry": "B2u (∥ b)", "relative_intensity": 0, "raman_active": false, "kinetic_energy": "Se 93%"}, {"frequency_cm-1": 179, "symmetry": "B1g", "relative_intensity": null, "raman_active": true, "kinetic_energy": "Se 70%, Cu 30%", "motion": "stretches Cu–Se"}, {"frequency_cm-1": 181, "symmetry": "B3g", "relative_intensity": null, "raman_active": true, "kinetic_energy": "Se 91%"}, {"frequency_cm-1": 181, "symmetry": "B1u (∥ c)", "relative_intensity": 78, "raman_active": false, "kinetic_energy": "Sc 38%, Se 35%, Cu 27%", "motion": "stretches Cu–Se"}, {"frequency_cm-1": 182, "symmetry": "B3u (∥ a)", "relative_intensity": 11, "raman_active": false, "kinetic_energy": "Se 68%, Cu 29%", "motion": "stretches Cu–Se"}, {"frequency_cm-1": 188, "symmetry": "Ag", "relative_intensity": null, "raman_active": true, "kinetic_energy": "Se 92%"}, {"frequency_cm-1": 194, "symmetry": "B3g", "relative_intensity": null, "raman_active": true, "kinetic_energy": "Se 65%, Cu 35%", "motion": "stretches Cu–Se"}, {"frequency_cm-1": 195, "symmetry": "B1u (∥ c)", "relative_intensity": 25, "raman_active": false, "kinetic_energy": "Se 56%, Sc 33%"}, {"frequency_cm-1": 224, "symmetry": "B1u (∥ c)", "relative_intensity": 3, "raman_active": false, "kinetic_energy": "Sc 77%, Se 18%"}, {"frequency_cm-1": 237, "symmetry": "B2u (∥ b)", "relative_intensity": 25, "raman_active": false, "kinetic_energy": "Sc 79%, Se 16%"}, {"frequency_cm-1": 248, "symmetry": "B2u (∥ b)", "relative_intensity": 0, "raman_active": false, "kinetic_energy": "Sc 83%"}]}, "ground_state": {"method": "r²SCAN", "program": "dft", "energy_above_hull_meV_per_atom": 0, "magnetic_order": "none"}, "notes_on_the_results": {"notes": ["The Born charges, as means over directions and each element's atoms, are 2.99 for Ba, 0.34 for Cu, 4.00 for Sc and −2.44 for Se. A line's dipole needn't follow from the mean Born charges, since their principal values run from 2.51 to 3.84 for Ba, from 2.20 to 5.00 for Sc and from −3.52 to −1.80 for Se."]}, "run_times": {"this_property": ["r²SCAN DFPT Γ-point phonons, permittivity and Born charges with their ground state (12 atoms, 96 k-points, further k-points of its own for the field's response): 2.3 min on 16 vCPUs (AMD EPYC)."]}}